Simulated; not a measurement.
{"formula": "Mn4Si5O15", "space_group": "P-1", "property": "refractive index and optical absorption", "method": {"name": "r²SCAN+U by independent particles, moved to HSE06's gap, without excitons, local fields, phonons or spin–orbit coupling", "program": "dft", "known_error": "We have no test on magnets, and in our tests on 54 other crystals with direct gaps over 1.2 eV, it missed the refractive index measured below the gap by 3% on average."}, "notes": ["The onsets share the error of HSE06's gap. In our tests on 44 magnetic insulators of 3d metals, HSE06 missed the measured gap, mostly an edge of absorption, by 0.7 eV on average, and was usually too wide.", "The remaining notes are on the crystal's structure and ground state.", "In our tests on oxides, the gap in r²SCAN with a U missed measured ones by 0.5 eV on average, and was about as often too wide as too narrow.", "r²SCAN+U can choose the wrong magnetic order, or give one to a crystal that really has none."], "caution": "Some of these results are doubtful; see the notes after them.", "values": {"refractive_index_at_long_wavelengths": 1.77, "electronic_permittivity": 3.12, "refractive_index_at_589_nm": 1.82, "refractive_index_at_589_nm_by_polarisation": {"nearly perpendicular to the ab plane": 1.8, "at 26° from b": 1.81, "at 30° from a": 1.84}, "birefringence_at_long_wavelengths": 0.03, "birefringence_at_589_nm": 0.04, "abbe_number": null, "onset_of_direct_absorption_at_1_per_μm_eV": 2.65, "onset_above_band_gap_eV": 0.19, "onset_of_direct_absorption_at_10_per_μm_eV": 5.03, "direct_absorption_at_589_nm_per_μm": 0, "efficiency_of_an_ideal_solar_cell_0.5_μm_thick_by_direct_absorption_percent": 7.2}, "structure": {"cell": {"a": 6.566, "b": 7.386, "c": 12.002, "alpha": 106.08, "beta": 94.97, "gamma": 93.71}, "sites": [["Mn", "2i", 0.0365, 0.1076, 0.1656], ["Mn", "2i", 0.1212, 0.3249, 0.4495], ["Mn", "2i", 0.1869, 0.4948, 0.7341], ["Mn", "2i", 0.2485, 0.7398, 0.0317], ["Si", "2i", 0.1652, 0.0622, 0.6492], ["Si", "2i", 0.2255, 0.2727, 0.9161], ["Si", "2i", 0.2956, 0.5408, 0.2549], ["Si", "2i", 0.381, 0.7274, 0.5177], ["Si", "2i", 0.4873, 0.2005, 0.1219], ["O", "2i", 0.0269, 0.0847, 0.343], ["O", "2i", 0.0358, 0.1731, 0.9614], ["O", "2i", 0.0987, 0.4021, 0.2637], ["O", "2i", 0.1113, 0.242, 0.6047], ["O", "2i", 0.1807, 0.5941, 0.545], ["O", "2i", 0.2037, 0.4846, 0.9112], ["O", "2i", 0.2549, 0.6447, 0.1566], ["O", "2i", 0.2705, 0.8272, 0.8912], ["O", "2i", 0.2629, 0.1494, 0.7857], ["O", "2i", 0.3304, 0.943, 0.5754], ["O", "2i", 0.3335, 0.0356, 0.1346], ["O", "2i", 0.3722, 0.6923, 0.3782], ["O", "2i", 0.3997, 0.3108, 0.4296], ["O", "2i", 0.4321, 0.2582, 0.9993], ["O", "2i", 0.4881, 0.4025, 0.2249]], "relaxed_in": "r²SCAN+U (U = 1.7 eV on Mn)", "starting_structure": "a calculated one from the Materials Project"}, "ground_state": {"method": "r²SCAN+U", "program": "dft", "energy_above_hull_meV_per_atom": 67, "magnetic_order": "antiferromagnetic", "kind_of_order_is_decided_in_this_method": false}, "notes_on_the_results": {"notes": ["Every transition is moved up by 1.37 eV, which makes the least direct gap 2.49 eV, as in HSE06. The band gap in HSE06 is 2.47 eV, and without phonons nothing is absorbed between the two.", "The transition across r²SCAN+U's least direct gap is forbidden or nearly so: its Kane energy 2|p|²/m is under 0.01 eV. No transition at that point up to 3.0 eV higher has a mean Kane energy of 1 eV.", "Some polarisation reaches 1 per μm at 2.64 eV, and at 3.12 eV all of them do, a spread of 0.48 eV. The first polarisation lies at 36° from c and the last at 33° from c, 64° apart. In between, the strongest absorption falls back to 0.03 per μm, at 2.92 eV.", "Up to 9 eV, the mean ε₂, smoothed by 0.1 eV, has peaks of 0.41 at 2.8 eV, 0.46 at 3.3 eV and 1.5 at 7.2 eV.", "The mean index rises by 0.0769 from 656 to 486 nm, for an Abbe number of 10.6, which doesn't count, since the crystal absorbs at or near those wavelengths.", "Sunlight (AM1.5G) offers 6.6 mA/cm² above the band gap of 2.47 eV, of which a film 500 nm thick on a mirror, with no reflection at its front, absorbs 3.6. With only the radiative loss of a perfect absorber with that gap, a film's efficiency would be 7.2%. That is as uncertain as the absorption near the edge.", "The shift exceeds the gap that it corrects, so the strength of the absorption near the edge is uncertain. Where that absorption is strong, the index is uncertain too, even at long wavelengths. In a magnet one shift for all transitions is crude, and those within an ion's own shell, which colour many such crystals, are missing.", "The remaining notes are on the crystal's structure and ground state.", "The magnetic order is undecided, since the lowest states are too close to rank with confidence."]}, "run_times": {"this_property": ["HSE06 single point with band energies (96 atoms, 9 k-points, bands at 3 k-points, spin-polarised): 5.0 min on 32 vCPUs (Intel Xeon).", "r²SCAN+U single point with independent-particle optics (96 atoms, 42 k-points, 21-point k-mesh for the optics, 672 bands, k·p interpolation between the k-points, spin-polarised): 8.2 min on 16 vCPUs (Intel Xeon).", "r²SCAN+U single point with independent-particle optics (96 atoms, 42 k-points, 1 k-point for the optics, 197 empty bands, spin-polarised): 15 min on 16 vCPUs (AMD EPYC).", "Together these used 8.9 vCPU-hours."]}}